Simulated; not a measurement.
{"formula": "Na3Li(SO4)2·6H2O", "space_group": "R3c", "property": "relaxed structure and ground state", "method": {"name": "rev-vdW-DF2", "program": "VASP 6.6.1", "in_general": "The crystal is relaxed with density functional theory in VASP, a plane-wave PAW code, using rev-vdW-DF2, a nonlocal van der Waals functional, with spin. DFT starts from a learned potential's guess (PET-MAD or PET-OMat) where that lies near the starting structure, and from the starting structure too where the guess goes far. A few collinear magnetic orders are tried wherever a moment survives, and the relaxation keeps the starting symmetry unless such an order lowers it. All this is at 0 K, for perfectly ordered crystals, without zero-point energy, spin–orbit coupling or a Hubbard U. VASP gives the energies, forces and stresses, and our own optimiser moves the atoms and the cell, with the stress corrected for the finite cutoff."}, "values": {"volume_Å3_per_atom": 9.66, "density_g_per_cm3": 2.02, "formation_energy_eV_per_atom": -1.421, "band_gap_eV": 5.17, "least_direct_gap_eV": 5.17, "magnetic_order": "none"}, "structure": {"cell": {"a": 8.419, "c": 30.209}, "sites": [["Na", "18b", 0.0286, 0.2627, 0], ["Li", "6a", 0, 0, 0.2607], ["H", "18b", 0.0012, 0.3245, 0.8747], ["H", "18b", 0.0366, 0.4367, 0.4588], ["H", "18b", 0.101, 0.339, 0.4245], ["H", "18b", 0.1495, 0.4576, 0.2398], ["S", "6a", 0, 0, 0.1488], ["S", "6a", 0, 0, 0.3986], ["O", "6a", 0, 0, 0.1973], ["O", "6a", 0, 0, 0.448], ["O", "18b", 0.0641, 0.1905, 0.3816], ["O", "18b", 0.1207, 0.428, 0.208], ["O", "18b", 0.1447, 0.4279, 0.4496], ["O", "18b", 0.1854, 0.4851, 0.2979]], "relaxed_in": "rev-vdW-DF2", "starting_structure": "a calculated one from the Open Quantum Materials Database", "before_relaxation": {"space_group": "R3c", "cell": {"a": 8.251, "c": 29.656}, "sites": [["Na", "18b", 0.03, 0.2608, 0], ["Li", "6a", 0, 0, 0.2619], ["H", "18b", 0.0055, 0.3261, 0.8746], ["H", "18b", 0.0327, 0.4371, 0.4593], ["H", "18b", 0.0995, 0.3383, 0.4242], ["H", "18b", 0.1503, 0.4543, 0.2407], ["S", "6a", 0, 0, 0.1489], ["S", "6a", 0, 0, 0.3978], ["O", "6a", 0, 0, 0.198], ["O", "6a", 0, 0, 0.4479], ["O", "18b", 0.0655, 0.1936, 0.3806], ["O", "18b", 0.121, 0.4247, 0.2082], ["O", "18b", 0.1422, 0.4257, 0.4503], ["O", "18b", 0.1828, 0.4827, 0.2978]]}}, "notes_on_the_results": {"notes": ["Relaxed Na₃Li(SO₄)₂·6H₂O: space group R3c, 64 atoms in the primitive cell, 9.66 Å³ per atom, 2.02 g/cm³", "Neighbours: Na has 6 O at 2.36 to 2.62 Å [NaO₆ octahedron, uneven bonds, angles 78 to 104°]. Li has 4 O (1 at 1.91 and 3 at 1.96 Å) [LiO₄ tetrahedron]. H1, H2 and H4 have 1 O at 0.99 Å, and face 1 O at 1.78 to 1.90 Å (O–H···O 163 to 174°). H3 has 1 O at 1.00 Å, and faces 1 O at 1.72 Å (O–H···O 170°). S1 and S2 have 4 O at 1.47 to 1.50 Å. O1 has 1 S at 1.47 Å and 1 Li at 1.91 Å. O2 has 1 S at 1.49 Å and 3 Na at 2.62 Å. O3 and O6 have 1 S at 1.50 Å and 1 Na at 2.36 to 2.50 Å. O4 has 2 H at 0.99 Å (104° apart) and 2 Na at 2.37 Å (Na–O–Na 100°). O5 has 2 H at 0.99 and 1.00 Å (105° apart), 1 Li at 1.96 Å and 1 Na at 2.42 Å. The shortest Na–Na distance is 3.64 Å and Na–Li 3.77 Å.", "Formation energy: −1.421 eV per atom, from bcc Na (space group Im-3m), bcc Li (space group Im-3m), H₂ molecules, orthorhombic S₈ (space group Fddd) and O₂ molecules.", "Magnetism: no moments survive from a start with parallel spins.", "Band gap (rev-vdW-DF2): 5.17 eV, direct, at Γ."]}, "run_times": {"this_calculation": ["The learned potential PET-MAD, first guess at the structure, which DFT may not use (64 atoms): 16 s on 4 vCPUs (Intel Xeon).", "VASP, rev-vdW-DF2 single point, 2 runs (64 atoms): 3.5 min (16 k-points, spin-polarised, light settings) and 3.5 min (36 k-points) on 32 vCPUs.", "The learned potential PET-OMat, finite-difference Hessian to precondition DFT's relaxation (64 atoms): 18 s on 4 vCPUs (Intel Xeon).", "VASP, rev-vdW-DF2 relaxation (64 atoms, 16 k-points, 5 steps): 10 min on 32 vCPUs (Intel Xeon).", "VASP, rev-vdW-DF2 single point with band energies (64 atoms, 25 k-points, bands at 30 k-points): 7.5 min on 32 vCPUs (AMD EPYC).", "Together these used 13 vCPU-hours."]}}